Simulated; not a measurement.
{"formula": "Hf2TcIr", "space_group": "Fm-3m", "property": "Bader charges", "method": {"name": "r²SCAN, with Bader's analysis of the density", "program": "our DFT code", "known_error": "In our tests on over 100 crystals, our DFT code's and VASP's mean charges of an element differed by 0.01 e in the median, and by about 0.3 e at most, in perchlorates, where our DFT code's match a calculation with all the electrons."}, "notes": ["A Bader charge is not an oxidation state: in a salt it's usually smaller, and in an alloy it also counts how the atoms share the space.", "Our own script averages the atoms' charges, and gives any maximum of the density on a bond between two like atoms of a non-metal or metalloid to those atoms.", "Electrons between the atoms, as in an electride, count as an atom's unless the density has a maximum there.", "The values leave out spin–orbit coupling."], "structure": {"cell": {"a": 6.498}, "sites": [["Hf", "8c", 0.25, 0.25, 0.25], ["Tc", "4a", 0, 0, 0], ["Ir", "4b", 0.5, 0.5, 0.5]], "relaxed_in": "r²SCAN", "starting_structure": "a calculated one from the Materials Project"}, "values": {"mean_charges_e": {"Hf": 1.63, "Tc": -1.07, "Ir": -2.19}, "mean_basin_volumes_Å3": {"Hf": 12.5, "Tc": 19.7, "Ir": 23.8}}, "ground_state": {"method": "r²SCAN", "program": "our DFT code", "energy_above_hull_meV_per_atom": 0, "magnetic_order": "none"}, "run_times": {"this_property": ["Our DFT code, r²SCAN single point with Bader charges (4 atoms, 15×15×15 k-mesh): 18 s on 4 vCPUs (Intel Xeon)."]}}